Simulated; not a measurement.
{"formula": "Eu3Sb4S9", "space_group": "Pnma", "property": "a calculation that gave no result", "of": "relaxed structure and ground state", "method": {"name": "optB88-vdW", "program": "VASP 6.6.1", "in_general": "The crystal is relaxed with density functional theory in VASP, a plane-wave PAW code, using optB88-vdW, a nonlocal van der Waals functional, with spin. DFT starts from a learned potential's guess (PET-MAD or PET-OMat) where that lies near the starting structure, and from the starting structure too where the guess goes far. A few collinear magnetic orders are tried wherever a moment survives, and the relaxation keeps the starting symmetry unless such an order lowers it. All this is at 0 K, for perfectly ordered crystals, without zero-point energy, spin–orbit coupling or a Hubbard U. VASP gives the energies, forces and stresses, and our own optimiser moves the atoms and the cell, with the stress corrected for the finite cutoff."}, "notes": ["Its times may leave out other runs that it had begun."], "structure": {"relaxed_in": null, "starting_structure": "a measured one from the Crystallography Open Database", "before_relaxation": {"space_group": "Pnma", "cell": {"a": 16.495, "b": 4.031, "c": 23.843}, "sites": [["Eu", "4c", 0.057, 0.25, 0.2335], ["Eu", "4c", 0.1222, 0.25, 0.0543], ["Eu", "4c", 0.3259, 0.25, 0.1731], ["Sb", "4c", 0.0879, 0.25, 0.8936], ["Sb", "4c", 0.1681, 0.25, 0.5052], ["Sb", "4c", 0.2542, 0.25, 0.8208], ["Sb", "4c", 0.4714, 0.25, 0.894], ["S", "4c", 0.0394, 0.25, 0.6956], ["S", "4c", 0.1372, 0.25, 0.3486], ["S", "4c", 0.2498, 0.25, 0.59], ["S", "4c", 0.2533, 0.25, 0.9647], ["S", "4c", 0.2971, 0.25, 0.7237], ["S", "4c", 0.3653, 0.25, 0.3006], ["S", "4c", 0.4369, 0.25, 0.0672], ["S", "4c", 0.4384, 0.25, 0.4635], ["S", "4c", 0.4481, 0.25, 0.6381]]}}, "notes_on_the_results": {"notes": ["It was stopped before it finished."]}, "run_times": {"this_calculation": ["The learned potential PET-OMat, first guess at the structure, which DFT may not use (64 atoms): 12 s on 4 vCPUs (AMD EPYC).", "VASP, optB88-vdW single point, 2 runs (64 atoms, 6 k-points, spin-polarised, light settings): 78 to 79 min each on 32 vCPUs.", "The learned potential PET-OMat, finite-difference Hessian to precondition DFT's relaxation, 2 runs (64 atoms): 14 to 15 s each on 4 vCPUs (Intel Xeon).", "VASP, optB88-vdW relaxation, unfinished, 2 runs (64 atoms, spin-polarised): 10 h (12 k-points) and 10 h (8 k-points) on 32 vCPUs (AMD EPYC).", "Together these used 723 vCPU-hours."]}}